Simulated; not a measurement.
{"formula": "Bi2W2O9", "space_group": "Pbcn", "property": "infrared spectrum", "method": {"name": "r²SCAN, from the harmonic vibrations at Γ and the Born charges", "program": "dft", "known_error": "In our tests of r²SCAN on 200 measured infrared and Raman lines of 41 crystals, half of the frequencies were within 1.6% and nine in ten within 7%, soft ones worst, but no intensity was compared with a measurement."}, "notes": ["By symmetry, the optical modes are 19Ag + 20B1g + 19B2g + 20B3g, seen in Raman spectra alone; 19B1u + 18B2u + 19B3u, seen in infrared spectra alone; and 19Au, seen in neither.", "Only a few kinds of bond are examined in naming a mode's motion, so it may also stretch others.", "The lines are at their harmonic, transverse frequencies. Stability away from Γ wasn't calculated. Intensities are areas, averaged over directions and for a mole of the formula as it's written. A relative one has the largest as 100, and is null where symmetry forbids the line. Brackets give the direction of the field that is absorbed. Only the main shares of the kinetic energy are given.", "The values leave out spin–orbit coupling."], "values": {"infrared_active_lines": 56, "strongest_line_cm-1": 713, "its_intensity_km_per_mol": 3178, "total_intensity_km_per_mol": 21133, "highest_polar_longitudinal_frequency_cm-1": 1011, "lines": [{"frequency_cm-1": 28, "symmetry": "B3g", "relative_intensity": null, "raman_active": true, "kinetic_energy": "Bi 84%"}, {"frequency_cm-1": 28, "symmetry": "Ag", "relative_intensity": null, "raman_active": true, "kinetic_energy": "Bi 80%"}, {"frequency_cm-1": 37, "symmetry": "B3u (∥ a)", "relative_intensity": 0, "raman_active": false, "kinetic_energy": "W 76%, O 21%"}, {"frequency_cm-1": 41, "symmetry": "B1u (∥ c)", "relative_intensity": 2, "raman_active": false, "kinetic_energy": "W 52%, Bi 32%, O 16%"}, {"frequency_cm-1": 43, "symmetry": "Au", "relative_intensity": null, "raman_active": false, "kinetic_energy": "W 78%, O 21%"}, {"frequency_cm-1": 48, "symmetry": "B2g", "relative_intensity": null, "raman_active": true, "kinetic_energy": "Bi 49%, W 37%"}, {"frequency_cm-1": 49, "symmetry": "B2u (∥ b)", "relative_intensity": 4, "raman_active": false, "kinetic_energy": "Bi 57%, W 34%"}, {"frequency_cm-1": 52, "symmetry": "B1g", "relative_intensity": null, "raman_active": true, "kinetic_energy": "Bi 81%, O 18%"}, {"frequency_cm-1": 62, "symmetry": "B1u (∥ c)", "relative_intensity": 0, "raman_active": false, "kinetic_energy": "W 48%, Bi 36%, O 16%"}, {"frequency_cm-1": 63, "symmetry": "Au", "relative_intensity": null, "raman_active": false, "kinetic_energy": "Bi 96%"}, {"frequency_cm-1": 64, "symmetry": "B3u (∥ a)", "relative_intensity": 11, "raman_active": false, "kinetic_energy": "Bi 84%"}, {"frequency_cm-1": 64, "symmetry": "B3g", "relative_intensity": null, "raman_active": true, "kinetic_energy": "W 61%, Bi 24%"}, {"frequency_cm-1": 66, "symmetry": "Ag", "relative_intensity": null, "raman_active": true, "kinetic_energy": "W 57%, Bi 26%, O 18%"}, {"frequency_cm-1": 67, "symmetry": "B1g", "relative_intensity": null, "raman_active": true, "kinetic_energy": "W 79%, O 17%"}, {"frequency_cm-1": 71, "symmetry": "B2g", "relative_intensity": null, "raman_active": true, "kinetic_energy": "Bi 72%"}, {"frequency_cm-1": 77, "symmetry": "B3g", "relative_intensity": null, "raman_active": true, "kinetic_energy": "Bi 57%, O 33%"}, {"frequency_cm-1": 79, "symmetry": "B1g", "relative_intensity": null, "raman_active": true, "kinetic_energy": "Bi 95%"}, {"frequency_cm-1": 81, "symmetry": "B3u (∥ a)", "relative_intensity": 6, "raman_active": false, "kinetic_energy": "Bi 60%, W 23%, O 17%"}, {"frequency_cm-1": 83, "symmetry": "Au", "relative_intensity": null, "raman_active": false, "kinetic_energy": "Bi 99%"}, {"frequency_cm-1": 85, "symmetry": "B2g", "relative_intensity": null, "raman_active": true, "kinetic_energy": "Bi 52%, O 27%, W 21%"}, {"frequency_cm-1": 86, "symmetry": "Ag", "relative_intensity": null, "raman_active": true, "kinetic_energy": "O 60%, Bi 28%"}, {"frequency_cm-1": 86, "symmetry": "B2u (∥ b)", "relative_intensity": 0, "raman_active": false, "kinetic_energy": "Bi 87%"}, {"frequency_cm-1": 94, "symmetry": "B1u (∥ c)", "relative_intensity": 0, "raman_active": false, "kinetic_energy": "Bi 85%"}, {"frequency_cm-1": 96, "symmetry": "Ag", "relative_intensity": null, "raman_active": true, "kinetic_energy": "Bi 62%, O 27%"}, {"frequency_cm-1": 97, "symmetry": "B2g", "relative_intensity": null, "raman_active": true, "kinetic_energy": "O 62%, W 22%, Bi 16%"}, {"frequency_cm-1": 104, "symmetry": "B1g", "relative_intensity": null, "raman_active": true, "kinetic_energy": "Bi 76%, O 21%"}, {"frequency_cm-1": 105, "symmetry": "B1u (∥ c)", "relative_intensity": 3, "raman_active": false, "kinetic_energy": "O 86%"}, {"frequency_cm-1": 105, "symmetry": "B3u (∥ a)", "relative_intensity": 0, "raman_active": false, "kinetic_energy": "O 84%"}, {"frequency_cm-1": 106, "symmetry": "Au", "relative_intensity": null, "raman_active": false, "kinetic_energy": "Bi 96%"}, {"frequency_cm-1": 109, "symmetry": "B3g", "relative_intensity": null, "raman_active": true, "kinetic_energy": "O 67%, Bi 24%"}, {"frequency_cm-1": 113, "symmetry": "B1g", "relative_intensity": null, "raman_active": true, "kinetic_energy": "O 58%, Bi 33%"}, {"frequency_cm-1": 137, "symmetry": "B3g", "relative_intensity": null, "raman_active": true, "kinetic_energy": "W 76%"}, {"frequency_cm-1": 139, "symmetry": "Ag", "relative_intensity": null, "raman_active": true, "kinetic_energy": "O 55%, Bi 25%, W 20%"}, {"frequency_cm-1": 142, "symmetry": "B1g", "relative_intensity": null, "raman_active": true, "kinetic_energy": "W 79%, O 16%"}, {"frequency_cm-1": 144, "symmetry": "B2g", "relative_intensity": null, "raman_active": true, "kinetic_energy": "O 75%, W 23%"}, {"frequency_cm-1": 150, "symmetry": "Ag", "relative_intensity": null, "raman_active": true, "kinetic_energy": "O 52%, Bi 41%"}, {"frequency_cm-1": 151, "symmetry": "B1u (∥ c)", "relative_intensity": 3, "raman_active": false, "kinetic_energy": "Bi 64%, O 31%"}, {"frequency_cm-1": 153, "symmetry": "B3u (∥ a)", "relative_intensity": 2, "raman_active": false, "kinetic_energy": "Bi 88%"}, {"frequency_cm-1": 158, "symmetry": "B2g", "relative_intensity": null, "raman_active": true, "kinetic_energy": "Bi 88%"}, {"frequency_cm-1": 159, "symmetry": "B2u (∥ b)", "relative_intensity": 0, "raman_active": false, "kinetic_energy": "Bi 63%, O 24%"}, {"frequency_cm-1": 160, "symmetry": "B3u (∥ a)", "relative_intensity": 6, "raman_active": false, "kinetic_energy": "O 77%, W 19%"}, {"frequency_cm-1": 164, "symmetry": "B2u (∥ b)", "relative_intensity": 0, "raman_active": false, "kinetic_energy": "Bi 38%, O 35%, W 27%"}, {"frequency_cm-1": 164, "symmetry": "B1u (∥ c)", "relative_intensity": 0, "raman_active": false, "kinetic_energy": "O 75%, W 24%"}, {"frequency_cm-1": 164, "symmetry": "B3g", "relative_intensity": null, "raman_active": true, "kinetic_energy": "Bi 87%"}, {"frequency_cm-1": 164, "symmetry": "Au", "relative_intensity": null, "raman_active": false, "kinetic_energy": "O 52%, W 45%"}, {"frequency_cm-1": 183, "symmetry": "Ag", "relative_intensity": null, "raman_active": true, "kinetic_energy": "W 70%, O 29%"}, {"frequency_cm-1": 184, "symmetry": "B2g", "relative_intensity": null, "raman_active": true, "kinetic_energy": "W 68%, O 27%"}, {"frequency_cm-1": 192, "symmetry": "B1g", "relative_intensity": null, "raman_active": true, "kinetic_energy": "W 68%, O 31%"}, {"frequency_cm-1": 193, "symmetry": "B3g", "relative_intensity": null, "raman_active": true, "kinetic_energy": "W 68%, O 31%"}, {"frequency_cm-1": 203, "symmetry": "Ag", "relative_intensity": null, "raman_active": true, "kinetic_energy": "O 59%, W 40%"}, {"frequency_cm-1": 205, "symmetry": "B2g", "relative_intensity": null, "raman_active": true, "kinetic_energy": "O 55%, W 42%"}, {"frequency_cm-1": 210, "symmetry": "B3u (∥ a)", "relative_intensity": 2, "raman_active": false, "kinetic_energy": "W 56%, O 43%"}, {"frequency_cm-1": 210, "symmetry": "B1u (∥ c)", "relative_intensity": 1, "raman_active": false, "kinetic_energy": "O 50%, W 49%"}, {"frequency_cm-1": 215, "symmetry": "B1u (∥ c)", "relative_intensity": 3, "raman_active": false, "kinetic_energy": "O 66%, Bi 30%"}, {"frequency_cm-1": 215, "symmetry": "Ag", "relative_intensity": null, "raman_active": true, "kinetic_energy": "O 65%, Bi 31%"}, {"frequency_cm-1": 218, "symmetry": "B2u (∥ b)", "relative_intensity": 13, "raman_active": false, "kinetic_energy": "W 55%, O 42%"}, {"frequency_cm-1": 225, "symmetry": "Au", "relative_intensity": null, "raman_active": false, "kinetic_energy": "W 68%, O 31%"}, {"frequency_cm-1": 239, "symmetry": "B3g", "relative_intensity": null, "raman_active": true, "kinetic_energy": "O 89%"}, {"frequency_cm-1": 243, "symmetry": "B2u (∥ b)", "relative_intensity": 25, "raman_active": false, "kinetic_energy": "O 63%, W 34%"}, {"frequency_cm-1": 248, "symmetry": "Au", "relative_intensity": null, "raman_active": false, "kinetic_energy": "O 82%, W 18%"}, {"frequency_cm-1": 249, "symmetry": "B2u (∥ b)", "relative_intensity": 8, "raman_active": false, "kinetic_energy": "O 83%, W 16%"}, {"frequency_cm-1": 260, "symmetry": "B2g", "relative_intensity": null, "raman_active": true, "kinetic_energy": "O 93%"}, {"frequency_cm-1": 261, "symmetry": "B3u (∥ a)", "relative_intensity": 0, "raman_active": false, "kinetic_energy": "O 95%"}, {"frequency_cm-1": 263, "symmetry": "B1u (∥ c)", "relative_intensity": 53, "raman_active": false, "kinetic_energy": "O 93%"}, {"frequency_cm-1": 267, "symmetry": "B1g", "relative_intensity": null, "raman_active": true, "kinetic_energy": "O 87%"}, {"frequency_cm-1": 271, "symmetry": "Au", "relative_intensity": null, "raman_active": false, "kinetic_energy": "O 69%, W 30%"}, {"frequency_cm-1": 272, "symmetry": "Ag", "relative_intensity": null, "raman_active": true, "kinetic_energy": "O 93%"}, {"frequency_cm-1": 273, "symmetry": "B3g", "relative_intensity": null, "raman_active": true, "kinetic_energy": "O 91%"}, {"frequency_cm-1": 278, "symmetry": "B2u (∥ b)", "relative_intensity": 11, "raman_active": false, "kinetic_energy": "O 77%, W 21%"}, {"frequency_cm-1": 283, "symmetry": "B3u (∥ a)", "relative_intensity": 23, "raman_active": false, "kinetic_energy": "O 93%"}, {"frequency_cm-1": 294, "symmetry": "B3u (∥ a)", "relative_intensity": 29, "raman_active": false, "kinetic_energy": "O 95%"}, {"frequency_cm-1": 298, "symmetry": "B2g", "relative_intensity": null, "raman_active": true, "kinetic_energy": "O 97%"}, {"frequency_cm-1": 299, "symmetry": "B1g", "relative_intensity": null, "raman_active": true, "kinetic_energy": "O 92%"}, {"frequency_cm-1": 300, "symmetry": "Au", "relative_intensity": null, "raman_active": false, "kinetic_energy": "O 92%"}, {"frequency_cm-1": 301, "symmetry": "B1u (∥ c)", "relative_intensity": 6, "raman_active": false, "kinetic_energy": "O 99%"}, {"frequency_cm-1": 305, "symmetry": "B3g", "relative_intensity": null, "raman_active": true, "kinetic_energy": "O 85%"}, {"frequency_cm-1": 306, "symmetry": "B2u (∥ b)", "relative_intensity": 0, "raman_active": false, "kinetic_energy": "O 94%"}, {"frequency_cm-1": 307, "symmetry": "Ag", "relative_intensity": null, "raman_active": true, "kinetic_energy": "O 88%"}, {"frequency_cm-1": 310, "symmetry": "B1g", "relative_intensity": null, "raman_active": true, "kinetic_energy": "O 85%, W 15%"}, {"frequency_cm-1": 311, "symmetry": "B3g", "relative_intensity": null, "raman_active": true, "kinetic_energy": "O 91%"}, {"frequency_cm-1": 313, "symmetry": "B3u (∥ a)", "relative_intensity": 1, "raman_active": false, "kinetic_energy": "O 85%"}, {"frequency_cm-1": 314, "symmetry": "Au", "relative_intensity": null, "raman_active": false, "kinetic_energy": "O 86%"}, {"frequency_cm-1": 314, "symmetry": "B1u (∥ c)", "relative_intensity": 16, "raman_active": false, "kinetic_energy": "O 88%"}, {"frequency_cm-1": 318, "symmetry": "B2u (∥ b)", "relative_intensity": 33, "raman_active": false, "kinetic_energy": "O 85%, W 15%"}, {"frequency_cm-1": 318, "symmetry": "B2g", "relative_intensity": null, "raman_active": true, "kinetic_energy": "O 81%, W 18%"}, {"frequency_cm-1": 321, "symmetry": "Ag", "relative_intensity": null, "raman_active": true, "kinetic_energy": "O 90%"}, {"frequency_cm-1": 322, "symmetry": "B1g", "relative_intensity": null, "raman_active": true, "kinetic_energy": "O 98%"}, {"frequency_cm-1": 323, "symmetry": "Au", "relative_intensity": null, "raman_active": false, "kinetic_energy": "O 94%"}, {"frequency_cm-1": 326, "symmetry": "B2g", "relative_intensity": null, "raman_active": true, "kinetic_energy": "O 96%"}, {"frequency_cm-1": 329, "symmetry": "B1g", "relative_intensity": null, "raman_active": true, "kinetic_energy": "O 96%"}, {"frequency_cm-1": 329, "symmetry": "B3g", "relative_intensity": null, "raman_active": true, "kinetic_energy": "O 96%"}, {"frequency_cm-1": 333, "symmetry": "B3u (∥ a)", "relative_intensity": 50, "raman_active": false, "kinetic_energy": "O 83%, W 16%"}, {"frequency_cm-1": 340, "symmetry": "B2u (∥ b)", "relative_intensity": 0, "raman_active": false, "kinetic_energy": "O 87%"}, {"frequency_cm-1": 340, "symmetry": "Au", "relative_intensity": null, "raman_active": false, "kinetic_energy": "O 87%"}, {"frequency_cm-1": 341, "symmetry": "B1u (∥ c)", "relative_intensity": 1, "raman_active": false, "kinetic_energy": "O 97%"}, {"frequency_cm-1": 350, "symmetry": "Ag", "relative_intensity": null, "raman_active": true, "kinetic_energy": "O 97%"}, {"frequency_cm-1": 374, "symmetry": "B1u (∥ c)", "relative_intensity": 0, "raman_active": false, "kinetic_energy": "O 99%"}, {"frequency_cm-1": 379, "symmetry": "Ag", "relative_intensity": null, "raman_active": true, "kinetic_energy": "O 99%"}, {"frequency_cm-1": 403, "symmetry": "B3u (∥ a)", "relative_intensity": 0, "raman_active": false, "kinetic_energy": "O 100%"}, {"frequency_cm-1": 403, "symmetry": "B1u (∥ c)", "relative_intensity": 0, "raman_active": false, "kinetic_energy": "O 92%"}, {"frequency_cm-1": 403, "symmetry": "B2u (∥ b)", "relative_intensity": 0, "raman_active": false, "kinetic_energy": "O 94%"}, {"frequency_cm-1": 409, "symmetry": "Au", "relative_intensity": null, "raman_active": false, "kinetic_energy": "O 94%"}, {"frequency_cm-1": 412, "symmetry": "B1u (∥ c)", "relative_intensity": 0, "raman_active": false, "kinetic_energy": "O 96%"}, {"frequency_cm-1": 420, "symmetry": "B2g", "relative_intensity": null, "raman_active": true, "kinetic_energy": "O 82%, W 18%"}, {"frequency_cm-1": 420, "symmetry": "B1g", "relative_intensity": null, "raman_active": true, "kinetic_energy": "O 100%"}, {"frequency_cm-1": 420, "symmetry": "B3g", "relative_intensity": null, "raman_active": true, "kinetic_energy": "O 100%"}, {"frequency_cm-1": 421, "symmetry": "Ag", "relative_intensity": null, "raman_active": true, "kinetic_energy": "O 81%, W 19%"}, {"frequency_cm-1": 427, "symmetry": "B2u (∥ b)", "relative_intensity": 0, "raman_active": false, "kinetic_energy": "O 99%"}, {"frequency_cm-1": 427, "symmetry": "B3g", "relative_intensity": null, "raman_active": true, "kinetic_energy": "O 100%"}, {"frequency_cm-1": 428, "symmetry": "Au", "relative_intensity": null, "raman_active": false, "kinetic_energy": "O 100%"}, {"frequency_cm-1": 433, "symmetry": "B3u (∥ a)", "relative_intensity": 9, "raman_active": false, "kinetic_energy": "O 96%"}, {"frequency_cm-1": 433, "symmetry": "B1g", "relative_intensity": null, "raman_active": true, "kinetic_energy": "O 99%"}, {"frequency_cm-1": 436, "symmetry": "B2g", "relative_intensity": null, "raman_active": true, "kinetic_energy": "O 96%"}, {"frequency_cm-1": 437, "symmetry": "Ag", "relative_intensity": null, "raman_active": true, "kinetic_energy": "O 97%"}, {"frequency_cm-1": 438, "symmetry": "B2u (∥ b)", "relative_intensity": 6, "raman_active": false, "kinetic_energy": "O 99%"}, {"frequency_cm-1": 439, "symmetry": "B3g", "relative_intensity": null, "raman_active": true, "kinetic_energy": "O 99%"}, {"frequency_cm-1": 450, "symmetry": "B2g", "relative_intensity": null, "raman_active": true, "kinetic_energy": "O 98%"}, {"frequency_cm-1": 465, "symmetry": "B1g", "relative_intensity": null, "raman_active": true, "kinetic_energy": "O 100%"}, {"frequency_cm-1": 465, "symmetry": "Au", "relative_intensity": null, "raman_active": false, "kinetic_energy": "O 100%"}, {"frequency_cm-1": 511, "symmetry": "B3u (∥ a)", "relative_intensity": 51, "raman_active": false, "kinetic_energy": "O 99%"}, {"frequency_cm-1": 524, "symmetry": "B3g", "relative_intensity": null, "raman_active": true, "kinetic_energy": "O 98%"}, {"frequency_cm-1": 534, "symmetry": "B2u (∥ b)", "relative_intensity": 1, "raman_active": false, "kinetic_energy": "O 98%"}, {"frequency_cm-1": 541, "symmetry": "B1g", "relative_intensity": null, "raman_active": true, "kinetic_energy": "O 97%"}, {"frequency_cm-1": 550, "symmetry": "Au", "relative_intensity": null, "raman_active": false, "kinetic_energy": "O 98%"}, {"frequency_cm-1": 590, "symmetry": "B2g", "relative_intensity": null, "raman_active": true, "kinetic_energy": "O 94%"}, {"frequency_cm-1": 594, "symmetry": "B3g", "relative_intensity": null, "raman_active": true, "kinetic_energy": "O 96%", "motion": "stretches W–O"}, {"frequency_cm-1": 594, "symmetry": "B1g", "relative_intensity": null, "raman_active": true, "kinetic_energy": "O 96%", "motion": "stretches W–O"}, {"frequency_cm-1": 652, "symmetry": "B2u (∥ b)", "relative_intensity": 18, "raman_active": false, "kinetic_energy": "O 93%", "motion": "stretches W–O"}, {"frequency_cm-1": 654, "symmetry": "Au", "relative_intensity": null, "raman_active": false, "kinetic_energy": "O 93%", "motion": "stretches W–O"}, {"frequency_cm-1": 676, "symmetry": "B3u (∥ a)", "relative_intensity": 46, "raman_active": false, "kinetic_energy": "O 94%", "motion": "stretches W–O"}, {"frequency_cm-1": 696, "symmetry": "B3g", "relative_intensity": null, "raman_active": true, "kinetic_energy": "O 95%", "motion": "stretches W–O"}, {"frequency_cm-1": 697, "symmetry": "B1g", "relative_intensity": null, "raman_active": true, "kinetic_energy": "O 95%", "motion": "stretches W–O"}, {"frequency_cm-1": 712, "symmetry": "Au", "relative_intensity": null, "raman_active": false, "kinetic_energy": "O 96%", "motion": "stretches W–O"}, {"frequency_cm-1": 713, "symmetry": "B2u (∥ b)", "relative_intensity": 100, "raman_active": false, "kinetic_energy": "O 96%", "motion": "stretches W–O"}, {"frequency_cm-1": 736, "symmetry": "B1g", "relative_intensity": null, "raman_active": true, "kinetic_energy": "O 94%", "motion": "stretches W–O"}, {"frequency_cm-1": 736, "symmetry": "B3g", "relative_intensity": null, "raman_active": true, "kinetic_energy": "O 94%", "motion": "stretches W–O"}, {"frequency_cm-1": 738, "symmetry": "Ag", "relative_intensity": null, "raman_active": true, "kinetic_energy": "O 94%", "motion": "stretches W–O"}, {"frequency_cm-1": 738, "symmetry": "B2g", "relative_intensity": null, "raman_active": true, "kinetic_energy": "O 94%", "motion": "stretches W–O"}, {"frequency_cm-1": 738, "symmetry": "B1u (∥ c)", "relative_intensity": 60, "raman_active": false, "kinetic_energy": "O 94%", "motion": "stretches W–O"}, {"frequency_cm-1": 755, "symmetry": "B3u (∥ a)", "relative_intensity": 7, "raman_active": false, "kinetic_energy": "O 96%", "motion": "stretches W–O"}, {"frequency_cm-1": 797, "symmetry": "B1u (∥ c)", "relative_intensity": 11, "raman_active": false, "kinetic_energy": "O 94%", "motion": "stretches W–O"}, {"frequency_cm-1": 798, "symmetry": "Ag", "relative_intensity": null, "raman_active": true, "kinetic_energy": "O 95%", "motion": "stretches W–O"}, {"frequency_cm-1": 798, "symmetry": "B2g", "relative_intensity": null, "raman_active": true, "kinetic_energy": "O 95%", "motion": "stretches W–O"}, {"frequency_cm-1": 847, "symmetry": "B1u (∥ c)", "relative_intensity": 15, "raman_active": false, "kinetic_energy": "O 92%", "motion": "stretches W–O"}, {"frequency_cm-1": 847, "symmetry": "B3u (∥ a)", "relative_intensity": 0, "raman_active": false, "kinetic_energy": "O 92%", "motion": "stretches W–O"}, {"frequency_cm-1": 853, "symmetry": "Ag", "relative_intensity": null, "raman_active": true, "kinetic_energy": "O 91%", "motion": "stretches W–O"}, {"frequency_cm-1": 853, "symmetry": "B2g", "relative_intensity": null, "raman_active": true, "kinetic_energy": "O 91%", "motion": "stretches W–O"}, {"frequency_cm-1": 917, "symmetry": "B3u (∥ a)", "relative_intensity": 24, "raman_active": false, "kinetic_energy": "O 99%", "motion": "stretches W–O"}, {"frequency_cm-1": 962, "symmetry": "B1u (∥ c)", "relative_intensity": 0, "raman_active": false, "kinetic_energy": "O 97%", "motion": "stretches W–O"}, {"frequency_cm-1": 1010, "symmetry": "B2u (∥ b)", "relative_intensity": 0, "raman_active": false, "kinetic_energy": "O 98%", "motion": "stretches W–O"}, {"frequency_cm-1": 1010, "symmetry": "Au", "relative_intensity": null, "raman_active": false, "kinetic_energy": "O 98%", "motion": "stretches W–O"}, {"frequency_cm-1": 1025, "symmetry": "B3g", "relative_intensity": null, "raman_active": true, "kinetic_energy": "O 99%", "motion": "stretches W–O"}, {"frequency_cm-1": 1025, "symmetry": "B1g", "relative_intensity": null, "raman_active": true, "kinetic_energy": "O 99%", "motion": "stretches W–O"}]}, "structure": {"cell": {"a": 23.837, "b": 5.437, "c": 5.458}, "sites": [["Bi", "8d", 0.1963, 0.2282, 0.134], ["W", "8d", 0.0764, 0.2543, 0.6666], ["O", "4c", 0, 0.6911, 0.25], ["O", "8d", 0.0655, 0.0423, 0.4256], ["O", "8d", 0.0879, 0.4695, 0.9937], ["O", "8d", 0.1514, 0.1809, 0.7269], ["O", "8d", 0.2498, 0.0121, 0.414]], "relaxed_in": "r²SCAN", "starting_structure": "a measured one from the Crystallography Open Database"}, "ground_state": {"method": "r²SCAN", "program": "dft", "energy_above_hull_meV_per_atom": 0, "magnetic_order": "none"}, "notes_on_the_results": {"notes": ["The Born charges, as means over directions and each element's atoms, are 4.70 for Bi, 7.87 for W and −2.79 for O. A line's dipole needn't follow from the mean Born charges, since their principal values run from −7.50 to −0.98 for O.", "The remaining notes are on the crystal's structure and ground state.", "Without spin–orbit coupling, a wide gap in r²SCAN of an oxide of Bi is typically within about 10% of the measured edge of absorption."]}, "run_times": {"this_property": ["r²SCAN DFPT Γ-point phonons, permittivity and Born charges with their ground state (52 atoms, 24 k-points, further k-points of its own for the field's response): 6.8 min on 16 vCPUs (AMD EPYC)."]}}